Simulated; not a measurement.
{"formula": "Ga2Se3", "space_group": "Imm2", "property": "Seebeck coefficient against doping and temperature", "of": {"carriers": "holes"}, "method": {"name": "Boltzmann equation at a constant relaxation time, on HSE06's bands with spin–orbit coupling, as our own script fitted them to its levels and r²SCAN's", "program": "The DFT code and BoltzTraP2 26.3.1", "known_error": "In our only tests with gaps over 1 eV in r²SCAN, on three oxides and TiCoSb, whose gaps reach 2.2 eV, it fell short of all 14 measured coefficients, typically by a third."}, "notes": ["BoltzTraP2 interpolated the bands from 260 k-points that symmetry leaves distinct, and misses further points near the edges by about 1 meV.", "Each mass is that of one parabolic band with as many holes and the same conductivity or Seebeck coefficient.", "While one sign of carrier conducts, the coefficient depends on how the relaxation time changes with energy, and not on its length. The second set of values has scattering in proportion to the density of states, which in doped crystals missed measurements by more, nearly always falling short, and sometimes had the wrong sign.", "The highest power factor is sought among the dopings of 10¹⁷ to 10²¹ per cm³ that give the coefficient the carriers' own sign, and leave the Fermi level within 0.5 eV of the gap.", "Doping only moves the Fermi level in the static crystal's bands, which is crude at 10²¹ per cm³. Phonon drag and polarons are left out, and whether the crystal can be so doped or so heated isn't calculated."], "caution": "Some of these results are doubtful; see the notes after them.", "structure": {"cell": {"a": 3.834, "b": 11.57, "c": 5.556}, "sites": [["Ga", "4d", 0, 0.1599, 0], ["Se", "2a", 0, 0, 0.2563], ["Se", "4d", 0, 0.3412, 0.2237]], "relaxed_in": "r²SCAN+rVV10", "starting_structure": "a calculated one from the Materials Project"}, "values": {"net_doping_per_cm3": [1e+18, 1e+19, 1e+20, 1e+21], "seebeck_coefficient_microvolt_per_K": {"300 K": [547, 351, 169, 36], "600 K": [634, 436, 241, 71], "900 K": [677, 479, 282, 100]}, "seebeck_coefficient_with_scattering_by_density_of_states_microvolt_per_K": {"300 K": [488, 293, 124, 17], "600 K": [585, 388, 199, 41], "900 K": [634, 437, 242, 70]}, "seebeck_coefficient_by_axis_microvolt_per_K": {"a": {"300 K": [549, 352, 171, 38], "600 K": [637, 439, 244, 76], "900 K": [682, 483, 287, 105]}, "b": {"300 K": [516, 319, 135, 16], "600 K": [592, 394, 200, 30], "900 K": [630, 432, 235, 47]}, "c": {"300 K": [548, 352, 169, 25], "600 K": [627, 429, 233, 45], "900 K": [659, 460, 262, 61]}}, "conductivity_over_relaxation_time_1e18_per_ohm_m_s": {"300 K": [0.036, 0.36, 3.6, 32], "600 K": [0.035, 0.35, 3.5, 30], "900 K": [0.033, 0.33, 3.2, 28]}, "conductivity_over_relaxation_time_by_axis_1e18_per_ohm_m_s": {"a": {"300 K": [0.088, 0.88, 8.9, 81], "600 K": [0.087, 0.87, 8.7, 78], "900 K": [0.083, 0.83, 8.2, 73]}, "b": {"300 K": [0.0055, 0.055, 0.48, 2.1], "600 K": [0.004, 0.04, 0.36, 1.9], "900 K": [0.003, 0.03, 0.28, 1.6]}, "c": {"300 K": [0.015, 0.15, 1.5, 12], "600 K": [0.014, 0.14, 1.4, 10], "900 K": [0.013, 0.12, 1.2, 8.8]}}, "undoped_seebeck_coefficient_microvolt_per_K": {"900 K": -554}, "undoped_seebeck_coefficient_with_scattering_by_density_of_states_microvolt_per_K": {"900 K": -880}, "undoped_seebeck_coefficient_by_axis_microvolt_per_K": {"a": {"900 K": -270}, "b": {"900 K": -908}, "c": {"900 K": -796}}, "undoped_conductivity_over_relaxation_time_1e18_per_ohm_m_s": {"900 K": 0.00028}, "undoped_conductivity_over_relaxation_time_by_axis_1e18_per_ohm_m_s": {"a": {"900 K": 0.00042}, "b": {"900 K": 0.00017}, "c": {"900 K": 0.00025}}, "undoped_carriers_of_each_sign_per_cm3": {"900 K": 1700000000000000.0}, "fermi_level_below_the_valence_band_top_eV": {"300 K": [-0.1, -0.04, 0.04, 0.23], "600 K": [-0.25, -0.13, 0.0, 0.22], "900 K": [-0.43, -0.25, -0.06, 0.21]}, "conductivity_mass_in_electron_masses": {"300 K": [0.78, 0.78, 0.78, 0.89], "600 K": [0.8, 0.8, 0.81, 0.94], "900 K": [0.86, 0.86, 0.87, 1.0]}, "seebeck_mass_in_electron_masses": {"300 K": [1.5, 1.5, 1.6, 1.2], "600 K": [1.5, 1.5, 1.5, 1.2], "900 K": [1.4, 1.4, 1.4, 1.2]}, "highest_power_factor_over_relaxation_time_1e10_W_per_m_K2_s": {"300 K": 11, "600 K": 24, "900 K": 35}, "doping_at_that_power_factor_per_cm3": {"300 K": 2e+20, "600 K": 3e+20, "900 K": 4e+20}, "seebeck_coefficient_at_that_power_factor_microvolt_per_K": {"300 K": 130, "600 K": 162, "900 K": 168}, "gap_of_these_bands_eV": 1.61}, "ground_state": {"method": "r²SCAN+rVV10", "program": "dft", "energy_above_hull_meV_per_atom": 7, "magnetic_order": "none"}, "notes_on_the_results": {"notes": ["The bands are r²SCAN's, corrected by a fit to HSE06's own levels at 54 k-points. Near the edges the fit misses a point that is left out of it by about 1 meV, on average.", "The bands have a gap of 1.61 eV, against a gap of 1.10 eV in r²SCAN with spin–orbit coupling.", "Within 0.3 eV of their top, the valence bands have maxima at the zone-boundary point k = (0, 1, 0) (one valley). Here k is in the reciprocal axes of the conventional cell. Valleys with a barrier of under 15 meV between them count as one.", "The undoped values hang on the gap, and the coefficient above all on the assumption that electrons and holes have the same relaxation time. At 900 K they hold only for a perfect crystal, since a real one's defects can outnumber so few carriers. At 900 K the coefficient can be tens of μV/K off, since the sums count no state over 18 kT from the Fermi level. At 300 and 600 K the gap is too wide for the sums to give them.", "The values without an axis are for grains of all orientations side by side. It can conduct under 5% as well along b as it does at best, so the coefficient there is of little use.", "The remaining notes are on the crystal's structure and ground state.", "The crystal lies 7 meV per atom above another structure of this formula, a measured one (COD 2020137) in space group Cc.", "At its size, the gap in r²SCAN+rVV10 is typically 20 to 40% too narrow, by our tests, and can be under half the real one."]}, "run_times": {"this_property": ["r²SCAN single point, 2 runs (5 atoms): 5 s (64 k-points) and 13 s (320 k-points) on 4 vCPUs (AMD EPYC).", "r²SCAN single point with band energies, 2 runs (5 atoms, 64 k-points): 7 s (bands at 8 k-points) and 10 s (bands at 96 k-points) on 4 vCPUs (AMD EPYC).", "r²SCAN+SOC single point with band energies, 3 runs (5 atoms, 64 k-points): from 12 s (bands at 87 k-points) to 16 s (bands at 107 k-points) on 16 vCPUs (AMD EPYC), summing to 41 s.", "r²SCAN+SOC single point with band energies, 3 runs (5 atoms, 64 k-points): from 15 s (bands at 13 k-points) to 18 s (bands at 25 k-points) on 4 vCPUs (AMD EPYC), summing to 49 s.", "Gaussian-process model of a hybrid's correction to the bands, 3 runs: 1 s each on 4 vCPUs (AMD EPYC), summing to 3 s.", "HSE06+SOC single point with band energies, 2 runs (5 atoms, 48 k-points, light settings): 60 s (bands at 17 k-points) and 66 s (bands at 22 k-points) on 16 vCPUs (AMD EPYC).", "BoltzTraP2, band interpolation and Boltzmann transport (5 atoms, 12 bands, 260 irreducible k-points): 16 s on 4 vCPUs (AMD EPYC).", "BoltzTraP2, band interpolation and search for valleys (5 atoms, 12 bands, 260 irreducible k-points): 10 s on 4 vCPUs (AMD EPYC).", "Together these used 52 vCPU-minutes."]}}